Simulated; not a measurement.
{"formula": "CaSe", "space_group": "Fm-3m", "property": "relaxed structure and ground state", "method": {"name": "B3LYP", "program": "dft", "in_general": "The crystal is relaxed with density functional theory in a plane-wave PAW code, using B3LYP, a hybrid functional that was fitted to molecules, with a fifth of exact exchange, with spin. DFT starts from a learned potential's guess (PET-MAD or PET-OMat) where that lies near the starting structure, and from the starting structure too where the guess goes far. A few collinear magnetic orders are tried wherever a moment survives, and the relaxation keeps the starting symmetry unless such an order lowers it. All this is at 0 K, for perfectly ordered crystals, without zero-point energy, spin–orbit coupling, a Hubbard U or long-range dispersion forces. Here r²SCAN relaxes each crystal first and searches its magnetic orders. B3LYP then relaxes it again on a coarser k-mesh, and its energy is corrected to the usual mesh by the change that r²SCAN shows between the two. In HSE06, where we tested it, that leaves an error of about 2 meV per atom in an insulator, and up to 20 in a metal. Where both functionals give a crystal no moments and a gap of over 0.15 eV, and r²SCAN shows that the coarser mesh displaces its structure, that is corrected in the same way."}, "structure": {"cell": {"a": 6.008}, "sites": [["Ca", "4a", 0, 0, 0], ["Se", "4b", 0.5, 0.5, 0.5]], "relaxed_in": "B3LYP", "starting_structure": "a measured one from the Crystallography Open Database", "before_relaxation": {"space_group": "Fm-3m", "cell": {"a": 5.91}, "sites": [["Ca", "4a", 0, 0, 0], ["Se", "4b", 0.5, 0.5, 0.5]]}}, "values": {"volume_Å3_per_atom": 27.11, "density_g_per_cm3": 3.65, "formation_energy_eV_per_atom": -2.321, "band_gap_eV": 3.56, "least_direct_gap_eV": 4.52, "magnetic_order": "none"}, "measured": ["Measured at an unlisted temperature: a = 5.910 Å (Wyckoff, Crystal Structures, volume 1, 1963; COD 9008607). That cell is probably in the old kX units, and so may be 0.2% too short. The relaxed volume is 5.1% larger."], "notes_on_the_results": {"notes": ["Relaxed CaSe: space group Fm-3m, 2 atoms in the primitive cell, 27.11 Å³ per atom, 3.65 g/cm³", "Neighbours: Ca has 6 Se at 3.00 Å [CaSe₆ octahedron]. Se has 6 Ca at 3.00 Å.", "Formation energy: −2.321 eV per atom, from fcc Ca (space group Fm-3m) and trigonal Se (space group P3_121).", "Magnetism: no moments.", "r²SCAN had relaxed the crystal to 26.13 Å³ per atom.", "Band gap (B3LYP): 3.56 eV, indirect, from Γ to X. The least direct gap is 4.52 eV, at X. On this structure r²SCAN's gap is 2.60 eV, and its least direct gap is 3.50 eV."]}, "run_times": {"this_calculation": ["The learned potential PET-MAD, first guess at the structure, which DFT may not use (2 atoms): 12 s on 4 vCPUs (Intel Xeon).", "r²SCAN single point, 4 runs (2 atoms): from 1 s (9×9×9 k-mesh) to 4 s (6×6×6 k-mesh, spin-polarised) on 4 vCPUs, summing to 8 s.", "r²SCAN relaxation (2 atoms, 6×6×6 k-mesh, 4 steps): 8 s on 4 vCPUs (Intel Xeon).", "B3LYP relaxation (2 atoms, 5×5×5 k-mesh, 4 steps): 25 s on 16 vCPUs (Intel Xeon).", "r²SCAN single point with band energies, 2 runs (2 atoms, 6×6×6 k-mesh): 1 s (bands at 46 k-points) and 1 s (bands at 6 k-points) on 4 vCPUs (Intel Xeon).", "B3LYP single point (2 atoms, 6×6×6 k-mesh): 3 s on 16 vCPUs (Intel Xeon).", "Together these used 9.5 vCPU-minutes."]}}